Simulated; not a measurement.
{"formula": "Cu2InGaTe4", "space_group": "I-4", "property": "lattice thermal conductivity", "of": {"temperature_K": 300}, "method": {"name": "the phonons' Boltzmann equation with three-phonon, four-phonon and isotope scattering, and wave-like tunnelling between branches, on forces from r²SCAN+rVV10", "program": "The DFT code, phono3py 4.13 and FourPhonon 1.3, with our own scripts for the force constants", "known_error": "In our test of r²SCAN near 300 K on 44 crystals that are bonded in three dimensions, it lay typically 13% above single crystals' measured values and 50% above polycrystals', and one in ten was off by a factor of 2."}, "notes": ["In and Ga are ordered here on sites with like surroundings, over which a real sample may mix them at random. The conductivity is the ordered model's. Scattering by disorder is left out, so the disordered alloy's may be several times lower, above all where it mixes unlike masses.", "The conductivity is a mean over directions, for the perfect lattice as it is at 0 K, whether or not that survives to this temperature.", "The force constants were fitted to the forces in 178 randomly displaced supercells, with Born charges found by perturbation theory with r²SCAN.", "The strongest bonds set the cubic forces' share, which says little of a loosely held atom.", "The carriers' medians are weighted by the heat that each mode carries, and that of the free path needn't be the product of the other two. These medians follow whichever modes still carry the heat, so more scattering can raise them.", "Branches are counted from the lowest at each wavevector.", "The phonons' mesh has 1,210 wavevectors, and a listed mode's share of the heat is that of all its equivalent wavevectors together. The modes nearest Γ also stand for the longer waves that the mesh misses, so their shares, and those of the lowest frequencies, depend on the mesh. The four-phonon rates are sampled at random, so the lifetime and share of a mode that is scattered mostly that way can be far off.", "Tunnelling between branches is in the conductivity, and is left out of the shares of the heat and of the medians.", "The grains' walls are taken to scatter every phonon. The values by axis within one grain have the bulk crystal's tunnelling.", "An element's sites are numbered in the order in which the structure lists them.", "Wavevectors q are in the reciprocal axes of the conventional cell.", "The values leave out spin–orbit coupling.", "The remaining notes are on the crystal's structure and ground state.", "r²SCAN+rVV10 puts Cu's and Ag's filled d levels too high, so such a compound's gap is typically 0.6 to 1.1 eV too narrow, and can close.", "With spin–orbit coupling a gap in r²SCAN+rVV10 is usually too narrow, so it needn't be nearer the real one than the gap without."], "structure": {"cell": {"a": 6.096, "c": 12.202}, "sites": [["Cu", "2a", 0, 0, 0], ["Cu", "2c", 0, 0.5, 0.25], ["In", "2b", 0, 0, 0.5], ["Ga", "2d", 0, 0.5, 0.75], ["Te", "8g", 0.2273, 0.2377, 0.1299]], "relaxed_in": "r²SCAN+rVV10", "starting_structure": "a calculated one from the Materials Project"}, "values": {"conductivity_W_per_m_K": 8.5, "conductivity_by_axis_W_per_m_K": {"a": 8.7, "b": 8.7, "c": 8.1}, "isotopically_pure_conductivity_W_per_m_K": 8.7, "conductivity_in_100_nm_grains_W_per_m_K": 3.8, "conductivity_by_axis_within_one_100_nm_grain_W_per_m_K": {"a": 4.0, "b": 4.0, "c": 3.4}, "frequency_below_which_heat_is_carried_in_100_nm_grains_cm-1": {"50%": 43, "90%": 89}, "percent_of_heat_by_the_lowest_three_branches_in_100_nm_grains": 59, "lattice_thermal_diffusivity_mm2_per_s": 6.0, "isochoric_heat_capacity_MJ_per_m3_K": 1.41, "heat_carriers": {"median_free_path_nm": 160, "median_speed_km_per_s": 1.9, "median_lifetime_ps": 77, "percent_of_heat_capacity_that_carries_half_the_heat": 0.98}, "frequency_below_which_heat_is_carried_cm-1": {"50%": 31, "90%": 70}, "percent_of_heat_by_frequency_cm-1": {"0 to 20": 26, "20 to 30": 21, "30 to 40": 20, "40 to 50": 12, "50 to 60": 5, "60 to 70": 6, "70 to 80": 3, "80 to 90": 3, "over 90": 4}, "percent_of_heat_by_branch": {"1": 29, "2": 27, "3": 23, "4": 2, "5": 2, "6": 3, "7 to 24": 14}, "modes_that_carry_the_most_heat": [{"branch": 3, "at": "q = (1/11, 0, 0)", "equivalent_wavevectors": 4, "frequency_cm-1": 18, "speed_km_per_s": 3.5, "lifetime_ps": 270, "percent_of_heat": 4.3}, {"branch": 3, "at": "q = (1/11, 0, 1/5)", "equivalent_wavevectors": 8, "frequency_cm-1": 28, "speed_km_per_s": 3.7, "lifetime_ps": 130, "percent_of_heat": 4.2}, {"branch": 1, "at": "q = (1/11, 0, 1/5)", "equivalent_wavevectors": 8, "frequency_cm-1": 11, "speed_km_per_s": 1.5, "lifetime_ps": 470, "percent_of_heat": 2.6}, {"branch": 2, "at": "q = (1/11, 0, 1/5)", "equivalent_wavevectors": 8, "frequency_cm-1": 17, "speed_km_per_s": 2.2, "lifetime_ps": 200, "percent_of_heat": 2.4}, {"branch": 2, "at": "q = (1/11, 0, 0)", "equivalent_wavevectors": 4, "frequency_cm-1": 11, "speed_km_per_s": 2.2, "lifetime_ps": 390, "percent_of_heat": 2.4}, {"branch": 1, "at": "q = (1/11, 0, 0)", "equivalent_wavevectors": 4, "frequency_cm-1": 11, "speed_km_per_s": 2.2, "lifetime_ps": 380, "percent_of_heat": 2.3}, {"branch": 3, "at": "q = (0, 0, 1/5)", "equivalent_wavevectors": 2, "frequency_cm-1": 19, "speed_km_per_s": 3.5, "lifetime_ps": 260, "percent_of_heat": 2.3}, {"branch": 3, "at": "q = (1/11, 1/11, 1/5)", "equivalent_wavevectors": 8, "frequency_cm-1": 36, "speed_km_per_s": 3.9, "lifetime_ps": 74, "percent_of_heat": 2.3}], "heat_capacity_weighted_anharmonic_linewidth_percent_of_frequency": 1.2, "cubic_forces_at_classical_thermal_displacements_percent_of_harmonic": 21, "four_phonon_percent_of_heat_carrying_phonons_scattering": 16, "tunnelling_percent_of_conductivity": 1}, "ground_state": {"method": "r²SCAN+rVV10", "program": "dft", "energy_above_hull_meV_per_atom": 4, "magnetic_order": "none"}, "notes_on_the_results": {"notes": ["The conductivity would be 21% higher without four-phonon scattering, and 1% lower in the relaxation-time approximation.", "Our own correction for the longest sound waves, which phono3py's mesh samples poorly, gives 12% of the conductivity.", "By the fitted force constants, the lowest optical mode at Γ is 52 cm⁻¹, moving the atoms mostly perpendicular to c, with 52% of its kinetic energy on Te, 23% on Cu (16% on Cu2) and 19% on In; and the lowest mode of the waves that double the cell, at q = (1/2, 1/2, 0), is 37 cm⁻¹, moving the atoms mostly perpendicular to c, with 55% of its kinetic energy on Te, 27% on In and 16% on Cu (13% on Cu1). Under 40 cm⁻¹ the fit can be off by tens of cm⁻¹, and can hide a weak instability.", "A separate calculation of its harmonic spectrum, by frozen waves, found no imaginary mode at its own wavevectors."]}, "run_times": {"this_property": ["Drawing of randomly displaced supercells: 1 s on 4 vCPUs (AMD EPYC).", "r²SCAN+rVV10 single point, 162 runs: from 8 s (24 atoms, 12 k-points) to 32 s (40 atoms, 12 k-points) on 16 vCPUs, summing to 43 min.", "r²SCAN+rVV10 single point, 20 runs (24 atoms, 9 k-points): 26 to 31 s each on 4 vCPUs (AMD EPYC), summing to 9.6 min.", "r²SCAN DFPT permittivity and Born charges with their ground state (8 atoms, 200 k-points, further k-points of its own for the field's response): 10 s on one H100 GPU.", "phono3py and FourPhonon, phonon Boltzmann transport with three-phonon scattering and randomly sampled four-phonon processes, after a fit of force constants to given forces (8 atoms, 1,210 three-phonon q-points): 4.3 min on 16 vCPUs (AMD EPYC).", "Together these used 13 vCPU-hours and 10 s of an H100."]}}